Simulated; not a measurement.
{"formula": "La2Ni3Si2", "space_group": "P2_1/c", "property": "Bader charges", "method": {"name": "r²SCAN, with Bader's analysis of the density", "program": "our DFT code", "known_error": "In our tests on over 100 crystals, our DFT code's and VASP's mean charges of an element differed by 0.01 e in the median, and by about 0.3 e at most, in perchlorates, where our DFT code's match a calculation with all the electrons."}, "notes": ["Sites are numbered by element in the order of the structure's list, and are given only where an element's atoms differ by 0.05 e or more.", "A Bader charge is not an oxidation state: in a salt it's usually smaller, and in an alloy it also counts how the atoms share the space.", "Our own script averages the atoms' charges, and gives any maximum of the density on a bond between two like atoms of a non-metal or metalloid to those atoms.", "Electrons between the atoms, as in an electride, count as an atom's unless the density has a maximum there."], "values": {"mean_charges_e": {"La": 1.44, "Ni": -0.69, "Si": -0.41}, "charges_of_unlike_sites_e": {"Si1": -0.83, "Si2": 0.02}, "mean_basin_volumes_Å3": {"La": 22.4, "Ni": 15.6, "Si": 19.1}}, "structure": {"cell": {"a": 6.828, "b": 6.246, "c": 12.18, "beta": 91.49}, "sites": [["La", "4e", 0.0026, 0.1636, 0.3596], ["La", "4e", 0.331, 0.1371, 0.0875], ["Ni", "4e", 0.342, 0.0489, 0.8008], ["Ni", "4e", 0.3424, 0.6562, 0.7782], ["Ni", "4e", 0.3461, 0.5967, 0.98], ["Si", "4e", 0.1319, 0.6705, 0.3941], ["Si", "4e", 0.4974, 0.6366, 0.1491]], "relaxed_in": "r²SCAN", "starting_structure": "a measured one from the Crystallography Open Database"}, "ground_state": {"method": "r²SCAN", "program": "our DFT code", "energy_above_hull_meV_per_atom": 0, "magnetic_order": "none"}, "run_times": {"this_property": ["Our DFT code, r²SCAN single point with Bader charges (28 atoms, 160 k-points): 73 s on 16 vCPUs (AMD EPYC)."]}}